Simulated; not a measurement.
{"formula": "V3NiPt4", "space_group": "Pmmm", "property": "a calculation that gave no result", "of": {"calculation": "magnetocrystalline anisotropy", "settings": {"functional": "r2SCAN", "self-consistent": false}}, "method": {"name": "magnetocrystalline anisotropy, for the crystal as relaxed in r²SCAN", "program": "dft"}, "notes": ["The remaining notes are on the crystal's structure and ground state.", "r²SCAN can give a metal moments that are too large, or that the real one lacks, and can choose the wrong order.", "r²SCAN's large moments on V made several metals' volumes over 5% too large in our tests."], "caution": "The crystal's structure or ground state is in some doubt; see the notes after the results.", "structure": {"cell": {"a": 3.835, "b": 3.8, "c": 7.681}, "sites": [["V", "1a", 0, 0, 0], ["V", "2s", 0.5, 0, 0.2531], ["Ni", "1c", 0, 0, 0.5], ["Pt", "1f", 0.5, 0.5, 0], ["Pt", "1h", 0.5, 0.5, 0.5], ["Pt", "2r", 0, 0.5, 0.251]], "relaxed_in": "r²SCAN", "starting_structure": "a calculated one from the Alexandria database"}, "ground_state": {"method": "r²SCAN", "program": "dft", "energy_above_hull_meV_per_atom": 55, "magnetic_order": "antiferromagnetic"}, "notes_on_the_results": {"notes": ["The anisotropy is not settled, since spin–orbit coupling cants the spins or mixes the levels too strongly for second variation to hold. Second variation gives K = 2.69 MJ/m³, which isn't given as a value. Spin–orbit coupling is added to the collinear state by second variation. In r²SCAN the spin moments within atomic spheres are V1 ±1.18, V2 ±1.58 μB. The finest k-mesh has 4,860 points, with 128 empty bands and a smearing of 0.1 eV.", "The remaining notes are on the crystal's structure and ground state.", "In its magnetic order, a distortion shifts atoms by up to 0.03 Å, which is averaged out in the structure that is given."]}, "run_times": {"this_calculation": ["r²SCAN single point with force-theorem magnetic anisotropy, 3 runs (16 atoms, 180 k-points, spin-polarised): from 2.7 min to 41 min (4,860-point k-mesh for the non-self-consistent bands) on 16 vCPUs (Intel Xeon), summing to 60 min.", "pymatgen, Ewald sums of magnetic dipoles: 1 s on 4 vCPUs (AMD EPYC).", "Together these used 16 vCPU-hours."]}}